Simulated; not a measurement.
{"formula": "Li7Nb8O24", "space_group": "P1", "property": "surface energy and band edges", "of": {"face": "(0 1 -1)", "terminations": ["6 Li, with 8 O at 0.32 Å beneath it as cut", "8 O, with Nb at 0.37 Å beneath it as cut"]}, "method": {"name": "r²SCAN on a slab", "program": "dft"}, "notes": ["The cut breaks 15.9 Li–O (2.01 to 2.48 Å) and 7.1 Nb–O (1.91 to 2.16 Å) bonds per nm², for the two new faces together.", "The slab's two sides differ, so its energy and stress are their means, and any pair of numbers is in the order of the terminations.", "The slab is bare and stoichiometric. A learned potential (PET-OMat) chose its cut.", "The remaining notes are on the crystal's structure and ground state.", "Where the moments lie on non-metals, the gap in r²SCAN can be far narrower than a hybrid functional's.", "r²SCAN can choose the wrong magnetic order, or give one to a crystal that really has none."], "caution": "Some of these results are doubtful; see the notes after them.", "values": {"mean_surface_energy_J_per_m2": null, "ionisation_energy_eV": null, "electron_affinity_eV": null}, "structure": {"cell": {"a": 7.524, "b": 9.14, "c": 13.611, "alpha": 90.1, "beta": 75.2, "gamma": 70.89}, "sites": [["Li", "1a", 0, 0, 0], ["Li", "1a", -0.0001, 0.5015, 0.4993], ["Li", "1a", 0.1276, 0.1263, 0.6286], ["Li", "1a", 0.1251, 0.6292, 0.1229], ["Li", "1a", 0.2466, 0.2593, 0.2531], ["Li", "1a", 0.2623, 0.7518, 0.7479], ["Li", "1a", 0.3673, 0.8811, 0.377], ["Li", "1a", 0.3796, 0.3793, 0.8738], ["Li", "1a", 0.4938, 0.0098, -0.0038], ["Li", "1a", 0.4925, 0.5184, 0.502], ["Li", "1a", 0.6269, 0.6227, 0.124], ["Li", "1a", 0.6116, 0.1341, 0.6318], ["Li", "1a", 0.8818, 0.3743, 0.876], ["Li", "1a", 0.8867, 0.878, 0.3785], ["Nb", "1a", 0.0046, 0.8464, 0.5741], ["Nb", "1a", 0.0076, 0.3505, 0.0737], ["Nb", "1a", 0.1353, 0.9804, 0.1966], ["Nb", "1a", 0.1344, 0.4837, 0.6989], ["Nb", "1a", 0.259, 0.1044, 0.821], ["Nb", "1a", 0.2602, 0.6051, 0.3203], ["Nb", "1a", 0.3752, 0.7324, 0.9485], ["Nb", "1a", 0.3729, 0.2353, 0.4558], ["Nb", "1a", 0.5065, 0.3577, 0.0699], ["Nb", "1a", 0.5077, 0.8552, 0.5717], ["Nb", "1a", 0.6429, 0.483, 0.696], ["Nb", "1a", 0.6274, 1.0112, 0.2071], ["Nb", "1a", 0.7582, 0.11, 0.8199], ["Nb", "1a", 0.7558, 0.6201, 0.3174], ["Nb", "1a", 0.8678, 0.2491, 0.4304], ["Nb", "1a", 0.8848, 0.7272, 0.9382], ["O", "1a", 0.0105, 0.6486, 0.6039], ["O", "1a", 0.0363, 0.6748, 0.803], ["O", "1a", 0.0537, 0.205, 0.964], ["O", "1a", 0.0765, 0.2206, 0.1721], ["O", "1a", 0.0816, 0.7471, 0.9988], ["O", "1a", 0.1122, 0.2757, 0.4042], ["O", "1a", 0.1294, 0.7828, 0.2337], ["O", "1a", 0.1414, 0.8034, 0.4328], ["O", "1a", 0.1777, 0.3294, 0.5881], ["O", "1a", 0.1963, 0.3448, 0.7964], ["O", "1a", 0.21, 0.8648, 0.6231], ["O", "1a", 0.2409, 0.3986, 0.0294], ["O", "1a", 0.2554, 0.908, 0.8588], ["O", "1a", 0.2667, 0.9303, 0.0576], ["O", "1a", 0.3027, 0.4547, 0.2145], ["O", "1a", 0.3154, 0.4721, 0.4226], ["O", "1a", 0.341, 0.9889, 0.2471], ["O", "1a", 0.3703, 0.5186, 0.6524], ["O", "1a", 0.3719, 0.0359, 0.4841], ["O", "1a", 0.3926, 0.0515, 0.6811], ["O", "1a", 0.4313, 0.5867, 0.839], ["O", "1a", 0.4313, 0.5964, 0.0491], ["O", "1a", 0.4641, 0.1166, 0.8719], ["O", "1a", 0.4914, 0.6517, 0.278], ["O", "1a", 0.5069, 0.1804, 0.3102], ["O", "1a", 0.5089, 0.1541, 0.1071], ["O", "1a", 0.5478, 0.7137, 0.4604], ["O", "1a", 0.5578, 0.7164, 0.6678], ["O", "1a", 0.5904, 0.2369, 0.4998], ["O", "1a", 0.6092, 0.7824, 0.9245], ["O", "1a", 0.622, 0.29, 0.7359], ["O", "1a", 0.6432, 0.3025, 0.931], ["O", "1a", 0.6873, 0.8239, 0.0937], ["O", "1a", 0.694, 0.8507, 0.2954], ["O", "1a", 0.7117, 0.3768, 0.1145], ["O", "1a", 0.7428, 0.8983, 0.5288], ["O", "1a", 0.7448, 0.4207, 0.3631], ["O", "1a", 0.7743, 0.4232, 0.5575], ["O", "1a", 0.8056, 0.9805, 0.7012], ["O", "1a", 0.8178, 0.9716, 0.9174], ["O", "1a", 0.8447, 0.4831, 0.7504], ["O", "1a", 0.8727, 0.0206, 0.1511], ["O", "1a", 0.8875, 0.5331, 0.9783], ["O", "1a", 0.8936, 0.5542, 0.1806], ["O", "1a", 0.9303, 0.0772, 0.3394], ["O", "1a", 0.9586, 0.098, 0.5412], ["O", "1a", 0.961, 0.6185, 0.3721], ["O", "1a", 0.9943, 0.1523, 0.7807]], "relaxed_in": "r²SCAN", "starting_structure": "a calculated one from the Materials Project", "slab": {"atoms": 234, "thickness_A": 22.6, "surface_cell": {"a": 7.52, "b": 15.09, "gamma": 86.0}}}, "ground_state": {"method": "r²SCAN", "program": "dft", "energy_above_hull_meV_per_atom": 41, "magnetic_order": "ferromagnetic", "kind_of_order_is_decided_in_this_method": false}, "notes_on_the_results": {"notes": ["As cut, the slab seems to have an electric field inside, from a polar cut or from charge that passes between its sides, and it wasn't relaxed. Another termination of this face needn't have one. Such a field tilts a slab's levels, and makes its energy depend on its thickness. So its figures are unreliable, and none is given as a value.", "The remaining notes are on the crystal's structure and ground state.", "The magnetic order is undecided, since the lowest states are too close to rank with confidence."], "on_the_method": {"known_error": "None applies, since it gives no value."}}, "run_times": {"this_property": ["The learned potential PET-OMat, first guess at the structure, which DFT may not use (78 atoms): 40 s on 4 vCPUs (AMD EPYC).", "The learned potential PET-OMat, screening and relaxations of candidate slabs, 9 runs: from 9 s (at most 96 atoms) to 25 min (at most 200 atoms, 12 faces) on 16 vCPUs, summing to 59 min.", "r²SCAN single point, 23 runs (spin-polarised): from 41 s (78 atoms, 6 k-points, cell with vacuum) to 15 min (234 atoms, 6 k-points, cell with vacuum) on 16 vCPUs, summing to 2.3 h.", "r²SCAN single point, 16 runs (spin-polarised): from 6.0 min (78 atoms, 256 k-points) to 71 min (234 atoms, 32 k-points, cell with vacuum) on 32 vCPUs, summing to 8.0 h.", "r²SCAN relaxation in a fixed cell, 7 runs (spin-polarised, cell with vacuum): from 2.3 min (78 atoms, 6 k-points, 11 steps) to 45 min (234 atoms, 6 k-points, 34 steps) on 16 vCPUs, summing to 97 min.", "r²SCAN relaxation in a fixed cell (234 atoms, 15 k-points, spin-polarised, cell with vacuum, 26 steps): 81 min on 32 vCPUs (Intel Xeon).", "r²SCAN single point with band energies, 2 runs (spin-polarised): 41 s (78 atoms, 12 k-points, bands at 1 k-point) and 9.4 min (156 atoms, 16 k-points, bands at 17 k-points, cell with vacuum) on 16 vCPUs (AMD EPYC).", "r²SCAN single point with band energies (156 atoms, 48 k-points, bands at 17 k-points, spin-polarised, cell with vacuum): 22 min on 32 vCPUs (Intel Xeon).", "HSE06 single point with band energies (78 atoms, 6 k-points, bands at 1 k-point, spin-polarised): 1.8 min on 32 vCPUs (AMD EPYC).", "HSE06 single point, 2 runs (78 atoms, spin-polarised, cell with vacuum): 6.8 min (9 k-points) and 13 min (6 k-points) on 16 vCPUs.", "HSE06 single point (156 atoms, 6 k-points, spin-polarised, cell with vacuum): 38 min on 32 vCPUs (Intel Xeon).", "Together these used 420 vCPU-hours.", "These runs were for 9 cuts of its faces together."]}}